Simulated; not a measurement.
{"formula": "PtCu4Ga", "space_group": "P-3m1", "property": "electric field gradients and quadrupole couplings", "method": {"name": "r²SCAN", "program": "dft", "known_error": "These runs use's own PAW data, which differ from the ground state's."}, "notes": ["The gradients are for atoms at rest. Vzz is the tensor's principal value of largest size. A coupling is the size of eQVzz/h, for the isotope's tabulated quadrupole moment Q (Stone, IAEA, INDC(NDS)-0833, 2021). A site's number counts its element's sites in the structure's order.", "Spin–orbit coupling is left out, which can move the gradients at and beside Pt. In our tests it moved some heavy elements' by next to nothing, and Bi's in Bi₂Se₃ by over half.", "We haven't compared a gradient at Pt with measurement, so the known error doesn't cover it."], "caution": "Some of these results are doubtful; see the notes after them.", "values": {"sites": {"Pt": {"Vzz_1e21_V_per_m2": -0.98, "asymmetry": 0.0, "Vzz_axis": "along c (towards a neighbouring Ga)"}, "Cu1": {"Vzz_1e21_V_per_m2": 1.43, "asymmetry": 0.0, "isotope": "63Cu", "quadrupole_coupling_size_MHz": 7.63, "highest_NQR_line_MHz": 3.82}, "Cu2": {"Vzz_1e21_V_per_m2": 0.01}, "Ga": {"Vzz_1e21_V_per_m2": -7.77, "asymmetry": 0.0, "isotope": "69Ga", "quadrupole_coupling_size_MHz": 32.1, "highest_NQR_line_MHz": 16.1}}}, "structure": {"cell": {"a": 4.163, "c": 5.057}, "sites": [["Pt", "1a", 0, 0, 0], ["Cu", "2d", "1/3", "2/3", 0.1996], ["Cu", "2d", "1/3", "2/3", 0.6969], ["Ga", "1b", 0, 0, 0.5]], "relaxed_in": "r²SCAN", "starting_structure": "a calculated one from the Alexandria database"}, "ground_state": {"method": "r²SCAN", "program": "dft", "energy_above_hull_meV_per_atom": 68, "magnetic_order": "none"}, "notes_on_the_results": {"notes": ["By Löwdin's projections in the DFT code, Pt's d orbitals hold 9.20 electrons, and dxy + dx²−y² − (dxz + dyz)/2 − dz² is +0.13, with z along the axis of Vzz. These counts move charge from anions to cations, so they compare only between sites with like neighbours, and to about 0.03 electron. A positive imbalance makes Vzz more positive, but uneven p orbitals, which aren't counted, often outweigh it.", "The gradient at Pt is what is left of large parts that cancel.", "At Cu1, Cu2 and Ga, a coarser mesh of k-points may change the gradient by up to a quarter, or by 0.04 × 10²¹ V/m² where it is small.", "At Cu2 the asymmetry comes out as 0.00, and 63Cu's coupling and highest NQR line as 0.033 and 0.017 MHz. Only Vzz is given as a value, and it shows only that the gradient is near zero, since in a metal so small a one may be mostly the k-mesh's noise."]}, "run_times": {"this_property": ["r²SCAN single point with electric field gradients (6 atoms, 6,174 k-points): 39 s on 4 vCPUs (Intel Xeon).", "r²SCAN single point with electric field gradients on a coarser k-mesh as a check (6 atoms, 2,250 k-points): 46 s on 4 vCPUs (Intel Xeon).", "r²SCAN single point (6 atoms, 1,152 k-points): 25 s on 4 vCPUs (AMD EPYC).", "Together these used 7.3 vCPU-minutes."]}}